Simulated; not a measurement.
{"material": "amorphous SiO₂/largely crystalline HfO₂ with an oxide layer of 75% Al and 25% Ba", "family": "dipole layers between amorphous silica and largely crystalline hafnia", "design": {"dopant": "Ba", "codopant": "Al", "share": 75}, "added_cations_1e14_per_cm2": {"Al": 5.44, "Ba": 1.81}, "method": "Learned potentials made this structure. NEP89 quenched the two films, and PET-MAD relaxed them, and then, with every mass set to 25 u, melted the middle of the stack at 5000 K, held it at 3200 K for 4.5 ps, cooled it to 1400 K in 9 ps and then to 100 K, and relaxed it. r²SCAN at 500 eV (PAW, Γ point, dipole correction) then relaxed it for up to 12 steps, towards 0.12 eV/Å. Atoms tagged 0 stayed where the potentials put them, and those tagged 2 moved as one body. The undoped stacks' and crystalline oxides' values were calculated beforehand in the DFT code, with the same PAW files. A threshold shift is the vacuum step of a blank, which is the same stack with a layer of HfO₂, less this stack's.", "check_against_measurements": "This method missed its check: for six elements, differences between mean shifts were 0.32 V off, where 0.25 was allowed and predicting no change gives 0.44. That supports a large change's direction, and not its size. The other quantities are unchecked. Measured with Al alone, in other stacks: +40 mV for each 10¹⁴/cm² (Suarez-Segovia et al., IEEE Electron Device Letters), and +0.12 V for 0.56 nm of its oxide (Zheng et al., IEEE Transactions on Electron Devices, 2022). No measured shift was compared for Ba.", "limits": "There is no silicon channel, gate metal or fixed charge, and the layer was put at the interface by hand. The potentials have no explicit long-range electrostatics. PET-MAD's energies favour large dipoles more than r²SCAN's do, so it probably exaggerates differences between layers. The slab's free faces can set its gap. The melt's height is fixed by an assumed volume for each oxide, which the added thickness mostly repeats.", "note": "This is one small glass. Its step scatters from glass to glass by 0.6 to 1.2 V, depending on the layer, so only the mean of many is a prediction. A state's shares are as the DFT code divides it among the atoms, and another division would give other shares.", "zero_of_the_shifts": "The blank only adds HfO₂ to HfO₂, which should shift nothing, yet its vacuum step lies 0.26 ± 0.05 V from that of the stack with no layer, for an unknown cause. So the zero of these shifts is unsure by about that much, and those from the blank were mostly more negative than the measured ones.", "threshold_shift_of_all_cells_V": {"mean": -0.43, "standard_error": 0.08, "cells": 127, "mean_from_the_stack_with_no_layer": -0.165}, "r2SCAN": {"vacuum_step_hafnia_less_silica_eV": -1.452, "slab_gap_eV": 4.233, "highest_filled_state_shares": {"Si": 0.03, "O": 0.95, "Hf": 0.0, "Al": 0.0, "Ba": 0.02}, "lowest_empty_state_shares": {"Si": 0.0, "O": 0.4, "Hf": 0.6, "Al": 0.0, "Ba": 0.0}, "threshold_shift_V": -0.241, "largest_force_left_eV_per_angstrom": 0.599, "dopants": {"Al": {"effective_coordination_number": 4.35, "oxygen_bond_angstrom": 1.831, "share_of_its_oxygens_on_Si": 0.52, "share_of_its_oxygens_on_Hf": 0.43}, "Ba": {"effective_coordination_number": 5.27, "oxygen_bond_angstrom": 2.806, "share_of_its_oxygens_on_Si": 0.82, "share_of_its_oxygens_on_Hf": 0.09}}, "Si_O_Si_bridges": 40, "oxygens_on_one_Si": 16, "O_O_bonds": 0}, "structure_from_the_learned_potentials": {"cell_angstrom": [10.5, 10.5, 29.0], "elements": "Si O O O O O Si O O O O O Si Si O Si O O O Si O O O Si O Si Si Si O O Si Si O Si Si Si O O O Si Si O Si O O Si O O O O O Si O Si O O O O Si O Si O Si O O O O O O O O O O O O O O O Hf Hf O O O O O Hf Hf Hf Hf O O O O O O O Hf O Hf Hf O Hf O Hf Hf O O O O O Hf O O O O O O Hf O O O Hf O O Hf Hf O Hf O O Hf O Hf Hf O Hf O O O O O O Hf Hf Al O O Ba Al Al Al O O O O O Al O O O O Al Ba", "tags": "1101111100111111100001001000011101100010000010000010101010100010111001111112221212212121112122112122222122211121121221121211111222122122111222111111111111111111111", "positions_angstrom": [[10.251, 2.856, 11.477], [5.157, 3.504, 13.527], [5.498, 1.942, 7.899], [5.321, 7.994, 12.009], [7.723, 3.492, 13.606], [3.595, 8.084, 9.984], [2.592, 6.805, 9.591], [2.652, 3.803, 13.502], [8.62, 5.064, 6.8], [3.021, 6.167, 8.106], [5.675, 9.26, 16.501], [9.044, 3.835, 11.04], [4.952, 8.679, 10.603], [6.469, 3.48, 12.59], [2.655, 5.77, 10.794], [8.307, 7.594, 14.85], [6.738, 4.75, 11.569], [2.45, 4.68, 5.897], [6.457, 4.384, 8.129], [3.416, 8.642, 6.361], [3.221, 0.674, 7.539], [8.142, 5.774, 9.426], [1.993, 8.897, 7.157], [6.089, 3.212, 7.077], [9.712, 7.57, 14.078], [8.752, 9.887, 7.422], [2.376, 6.126, 6.591], [6.188, 8.374, 7.912], [5.011, 3.895, 6.074], [3.939, 1.828, 10.017], [3.757, 2.662, 13.742], [4.753, 1.316, 11.319], [9.232, 0.253, 6.122], [8.205, 5.211, 10.958], [10.248, 7.068, 12.586], [0.744, 7.982, 7.683], [3.233, 3.182, 7.892], [9.786, 8.64, 7.594], [1.137, 7.521, 9.21], [7.53, 5.58, 7.916], [8.826, 3.444, 6.701], [0.48, 1.343, 7.74], [0.002, 1.269, 6.18], [3.533, 9.895, 5.33], [7.173, 8.13, 13.781], [3.462, 3.5, 6.293], [7.404, 2.807, 6.23], [4.726, 8.61, 7.294], [8.807, 0.345, 8.741], [3.287, 2.171, 5.386], [3.695, 1.527, 12.508], [3.953, 1.818, 8.441], [9.938, 1.987, 12.812], [2.821, 0.724, 5.933], [1.131, 3.565, 11.339], [9.991, 2.781, 5.773], [6.178, 2.089, 11.66], [9.069, 2.975, 8.243], [5.566, 8.354, 13.573], [6.768, 6.92, 7.494], [9.789, 1.638, 8.8], [0.836, 6.633, 6.753], [0.41, 3.804, 16.441], [7.237, 9.408, 7.248], [5.012, 10.264, 10.966], [10.194, 1.636, 10.345], [0.917, 6.027, 12.869], [3.229, 7.18, 5.68], [1.272, 0.677, 5.419], [8.934, 6.374, 11.84], [6.122, 1.39, 16.285], [6.167, 8.502, 9.527], [9.267, 1.896, 19.75], [9.98, 3.697, 15.046], [6.033, 8.86, 19.068], [10.008, 5.405, 23.62], [1.951, 5.411, 23.66], [7.519, 3.662, 21.852], [2.547, 2.017, 18.134], [0.803, 0.155, 23.24], [2.75, 8.914, 16.186], [10.045, 3.654, 21.663], [1.952, 8.904, 23.66], [0.223, 9.856, 17.321], [4.752, 5.417, 23.602], [9.942, 10.467, 19.307], [3.383, 8.909, 22.125], [10.048, 3.796, 19.539], [2.355, 5.233, 18.41], [3.677, 0.266, 17.872], [4.754, 1.916, 23.603], [0.663, 5.79, 19.251], [10.045, 7.156, 21.664], [4.794, 7.161, 21.643], [3.897, 3.682, 18.066], [8.26, 10.415, 17.898], [8.636, 5.412, 22.148], [9.711, 3.995, 17.568], [8.635, 1.912, 22.147], [0.803, 7.157, 23.242], [7.521, 7.164, 21.852], [6.044, 0.165, 23.235], [4.752, 8.914, 23.599], [2.088, 9.311, 18.13], [0.804, 3.656, 23.242], [2.265, 0.157, 21.842], [4.793, 3.66, 21.647], [0.727, 8.57, 19.406], [8.771, 5.375, 19.985], [8.254, 7.292, 18.141], [6.045, 3.663, 23.235], [1.477, 3.427, 19.131], [3.54, 8.928, 19.942], [7.192, 5.414, 23.664], [3.749, 1.902, 20.01], [2.267, 3.66, 21.845], [10.008, 8.913, 23.619], [4.396, 7.764, 16.309], [7.316, 3.928, 16.451], [1.954, 1.906, 23.66], [1.417, 0.616, 19.073], [6.045, 7.164, 23.232], [7.163, 3.59, 18.803], [3.758, 1.605, 15.006], [4.824, 7.125, 19.468], [7.306, 5.439, 17.924], [8.893, 1.508, 16.025], [3.384, 1.909, 22.128], [7.195, 1.916, 23.67], [7.517, 0.166, 21.853], [5.259, 3.471, 19.572], [7.192, 8.916, 23.666], [3.383, 5.412, 22.127], [4.883, 0.053, 19.53], [2.264, 7.159, 21.84], [8.635, 8.915, 22.146], [8.802, 8.977, 20.104], [3.547, 5.494, 20.052], [3.234, 7.155, 18.021], [4.792, 0.162, 21.646], [10.012, 1.906, 23.616], [10.043, 0.153, 21.661], [9.754, 7.215, 19.574], [7.459, 2.013, 17.455], [7.263, 8.865, 17.65], [1.208, 2.388, 16.586], [10.258, 0.101, 14.59], [1.949, 9.584, 13.783], [1.977, 4.829, 12.164], [5.016, 0.344, 15.519], [8.22, 4.355, 15.032], [6.123, 1.524, 19.1], [8.346, 8.771, 15.992], [1.474, 5.002, 16.586], [5.097, 9.861, 13.986], [8.027, 6.1, 15.404], [9.429, 10.262, 16.203], [5.71, 6.649, 17.416], [4.663, 7.305, 14.421], [6.019, 5.502, 19.583], [0.161, 8.489, 11.945], [9.865, 1.864, 14.574], [8.831, 10.104, 11.821]]}, "structure_after_r2SCAN": {"cell_angstrom": [10.5, 10.5, 29.0], "elements": "Si O O O O O Si O O O O O Si Si O Si O O O Si O O O Si O Si Si Si O O Si Si O Si Si Si O O O Si Si O Si O O Si O O O O O Si O Si O O O O Si O Si O Si O O O O O O O O O O O O O O O Hf Hf O O O O O Hf Hf Hf Hf O O O O O O O Hf O Hf Hf O Hf O Hf Hf O O O O O Hf O O O O O O Hf O O O Hf O O Hf Hf O Hf O O Hf O Hf Hf O Hf O O O O O O Hf Hf Al O O Ba Al Al Al O O O O O Al O O O O Al Ba", "tags": "1101111100111111100001001000011101100010000010000010101010100010111001111112221212212121112122112122222122211121121221121211111222122122111222111111111111111111111", "positions_angstrom": [[10.276, 2.986, 11.393], [5.055, 3.518, 13.49], [5.498, 1.942, 7.899], [5.025, 7.98, 11.926], [7.593, 3.327, 13.606], [3.516, 8.222, 9.815], [2.584, 6.871, 9.554], [2.556, 3.926, 13.37], [8.62, 5.064, 6.8], [3.021, 6.167, 8.106], [5.322, 9.366, 16.465], [8.955, 3.849, 11.042], [4.853, 8.725, 10.53], [6.348, 3.447, 12.543], [2.726, 5.92, 10.807], [8.041, 7.806, 14.613], [6.691, 4.755, 11.62], [2.45, 4.68, 5.897], [6.457, 4.384, 8.129], [3.416, 8.642, 6.361], [3.221, 0.674, 7.539], [8.094, 5.792, 9.439], [1.993, 8.897, 7.157], [6.089, 3.212, 7.077], [9.533, 7.759, 14.006], [8.752, 9.887, 7.422], [2.376, 6.126, 6.591], [6.188, 8.374, 7.912], [5.011, 3.895, 6.074], [3.865, 1.815, 10.009], [3.601, 2.762, 13.679], [4.664, 1.319, 11.313], [9.232, 0.253, 6.122], [8.147, 5.238, 10.969], [10.117, 7.225, 12.534], [0.744, 7.982, 7.683], [3.233, 3.182, 7.892], [9.786, 8.64, 7.594], [1.099, 7.512, 9.204], [7.53, 5.58, 7.916], [8.826, 3.444, 6.701], [0.48, 1.343, 7.74], [0.002, 1.269, 6.18], [3.533, 9.895, 5.33], [6.987, 8.445, 13.494], [3.462, 3.5, 6.293], [7.404, 2.807, 6.23], [4.726, 8.61, 7.294], [8.807, 0.345, 8.741], [3.287, 2.171, 5.386], [3.608, 1.573, 12.489], [3.953, 1.818, 8.441], [10.091, 2.197, 12.786], [2.821, 0.724, 5.933], [1.073, 3.817, 11.14], [9.991, 2.781, 5.773], [6.097, 2.088, 11.613], [9.069, 2.975, 8.243], [5.33, 8.398, 13.458], [6.768, 6.92, 7.494], [9.789, 1.638, 8.8], [0.836, 6.633, 6.753], [0.041, 4.07, 16.188], [7.237, 9.408, 7.248], [5.021, 10.292, 10.956], [10.21, 1.712, 10.33], [0.833, 6.223, 12.776], [3.229, 7.18, 5.68], [1.272, 0.677, 5.419], [8.822, 6.412, 11.86], [5.869, 1.447, 15.953], [6.126, 8.502, 9.528], [8.957, 2.067, 19.437], [9.615, 3.996, 14.824], [5.711, 9.034, 18.962], [9.632, 5.594, 23.343], [1.575, 5.6, 23.382], [7.143, 3.852, 21.574], [2.217, 2.225, 17.79], [0.427, 0.345, 22.963], [2.48, 9.1, 15.859], [9.669, 3.844, 21.385], [1.576, 9.094, 23.382], [-0.104, 10.112, 16.881], [4.376, 5.606, 23.324], [9.61, 10.655, 18.976], [3.007, 9.099, 21.847], [9.737, 3.977, 19.274], [1.991, 5.442, 18.15], [3.399, 0.476, 17.476], [4.378, 2.106, 23.325], [0.336, 5.939, 19.095], [9.669, 7.346, 21.386], [4.418, 7.351, 21.365], [3.541, 3.886, 17.765], [7.901, 10.569, 17.647], [8.26, 5.602, 21.87], [9.349, 4.283, 17.331], [8.259, 2.102, 21.87], [0.427, 7.347, 22.964], [7.145, 7.354, 21.574], [5.668, 0.354, 22.957], [4.377, 9.104, 23.321], [1.73, 9.5, 17.753], [0.428, 3.846, 22.964], [1.889, 0.346, 21.564], [4.417, 3.849, 21.369], [0.347, 8.724, 18.962], [8.398, 5.553, 19.699], [7.892, 7.459, 17.927], [5.669, 3.853, 22.957], [1.142, 3.594, 18.832], [3.148, 9.125, 19.636], [6.817, 5.604, 23.387], [3.371, 2.075, 19.718], [1.891, 3.849, 21.567], [9.632, 9.102, 23.342], [4.094, 7.874, 16.036], [6.905, 4.155, 16.253], [1.579, 2.096, 23.382], [1.109, 0.772, 18.713], [5.669, 7.354, 22.954], [6.785, 3.74, 18.619], [3.4, 1.765, 14.97], [4.459, 7.317, 19.21], [6.949, 5.602, 17.808], [8.659, 1.827, 15.973], [3.008, 2.099, 21.85], [6.82, 2.105, 23.392], [7.141, 0.356, 21.575], [4.853, 3.66, 19.313], [6.817, 9.105, 23.388], [3.007, 5.601, 21.85], [4.505, 0.222, 19.259], [1.888, 7.349, 21.562], [8.259, 9.105, 21.868], [8.498, 9.173, 19.827], [3.193, 5.661, 19.78], [2.872, 7.334, 17.733], [4.416, 0.352, 21.368], [9.637, 2.096, 23.338], [9.667, 0.342, 21.383], [9.41, 7.389, 19.313], [7.073, 2.212, 17.205], [6.895, 8.999, 17.477], [0.875, 2.674, 16.313], [9.324, 0.305, 14.223], [1.378, 10.121, 13.724], [1.899, 5.016, 12.088], [4.541, 0.39, 15.592], [7.897, 4.576, 14.9], [5.724, 1.683, 18.792], [7.955, 8.905, 15.818], [1.093, 5.278, 16.347], [4.618, 9.764, 14.026], [7.656, 6.3, 15.044], [8.923, 10.491, 15.962], [5.356, 6.834, 17.277], [4.758, 7.154, 14.34], [5.654, 5.672, 19.416], [-0.065, 8.649, 11.847], [9.225, 2.17, 14.307], [8.516, 10.215, 11.768]]}, "run_times": ["melt and quench of 2 cells with the learned potential PET-MAD, 64 runs (163 atoms): 2,420 to 5,878 s each on 4 vCPUs (AMD EPYC, Intel Xeon).", "r²SCAN relaxation, 127 runs (163 atoms): 106 to 1,000 s each on 16 vCPUs (AMD EPYC, Intel Xeon).", "HSE06 single point, 4 runs (163 atoms): 404 to 1,352 s each on 16 vCPUs (AMD EPYC, Intel Xeon)."]}